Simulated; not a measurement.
{"formula": "Cs2Mg(H2P2O7)2·2H2O", "space_group": "P-1", "property": "infrared spectrum", "method": {"name": "r²SCAN, from the harmonic vibrations at Γ and the Born charges", "program": "dft", "known_error": "In our tests of r²SCAN on 200 measured infrared and Raman lines of 41 crystals, half of the frequencies were within 1.6% and nine in ten within 7%, soft ones worst, but no intensity was compared with a measurement."}, "notes": ["By symmetry, the optical modes are 45Ag, seen in Raman spectra alone; and 45Au, seen in infrared spectra alone.", "Only a few kinds of bond are examined in naming a mode's motion, so it may also stretch others.", "The lines are at their harmonic, transverse frequencies. Stability away from Γ wasn't calculated. Intensities are areas, averaged over directions and for a mole of the formula as it's written. A relative one has the largest as 100, and is null where symmetry forbids the line. Only the main shares of the kinetic energy are given.", "The remaining notes are on the crystal's structure and ground state.", "The gap in r²SCAN is typically 20 to 30% too narrow, by our tests."], "caution": "Some of these results are doubtful; see the notes after them.", "structure": {"cell": {"a": 7.057, "b": 7.459, "c": 7.98, "alpha": 83.64, "beta": 68.87, "gamma": 87.53}, "sites": [["Cs", "2i", 0.4099, 0.795, 0.2207], ["Mg", "1a", 0, 0, 0], ["H", "2i", 0.1164, 0.1952, 0.6553], ["H", "2i", 0.1271, 0.3226, 0.7971], ["H", "2i", 0.2224, 0.471, 0.0489], ["H", "2i", 0.3995, 0.2498, 0.4041], ["P", "2i", 0.1277, 0.2457, 0.2612], ["P", "2i", 0.2732, 0.6958, 0.7532], ["O", "2i", 0.0797, 0.2054, 0.784], ["O", "2i", 0.1136, 0.7233, 0.6482], ["O", "2i", 0.1665, 0.1219, 0.1162], ["O", "2i", 0.1977, 0.1819, 0.4144], ["O", "2i", 0.2228, 0.4356, 0.1764], ["O", "2i", 0.2374, 0.5095, 0.854], ["O", "2i", 0.2557, 0.8487, 0.8651], ["O", "2i", 0.473, 0.7031, 0.5839]], "relaxed_in": "r²SCAN", "starting_structure": "a measured one from the Crystallography Open Database"}, "values": {"infrared_active_lines": 45, "strongest_line_cm-1": 2667, "its_intensity_km_per_mol": 8505, "total_intensity_km_per_mol": 34485, "highest_polar_longitudinal_frequency_cm-1": 3554, "lines": [{"frequency_cm-1": 45, "symmetry": "Ag", "relative_intensity": null, "raman_active": true, "kinetic_energy": "Cs 84%"}, {"frequency_cm-1": 48, "symmetry": "Ag", "relative_intensity": null, "raman_active": true, "kinetic_energy": "Cs 81%"}, {"frequency_cm-1": 56, "symmetry": "Au", "relative_intensity": 0, "raman_active": false, "kinetic_energy": "Cs 53%, O 33%"}, {"frequency_cm-1": 58, "symmetry": "Ag", "relative_intensity": null, "raman_active": true, "kinetic_energy": "O 48%, Cs 28%, P 23%"}, {"frequency_cm-1": 63, "symmetry": "Ag", "relative_intensity": null, "raman_active": true, "kinetic_energy": "Cs 79%"}, {"frequency_cm-1": 67, "symmetry": "Au", "relative_intensity": 0, "raman_active": false, "kinetic_energy": "Cs 50%, O 37%"}, {"frequency_cm-1": 77, "symmetry": "Au", "relative_intensity": 0, "raman_active": false, "kinetic_energy": "O 49%, Cs 39%"}, {"frequency_cm-1": 85, "symmetry": "Ag", "relative_intensity": null, "raman_active": true, "kinetic_energy": "O 76%"}, {"frequency_cm-1": 85, "symmetry": "Au", "relative_intensity": 0, "raman_active": false, "kinetic_energy": "O 59%, Cs 26%"}, {"frequency_cm-1": 91, "symmetry": "Au", "relative_intensity": 0, "raman_active": false, "kinetic_energy": "O 85%", "motion": "bends H₂P₂O₇ groups"}, {"frequency_cm-1": 100, "symmetry": "Ag", "relative_intensity": null, "raman_active": true, "kinetic_energy": "O 90%", "motion": "bends H₂P₂O₇ groups"}, {"frequency_cm-1": 107, "symmetry": "Ag", "relative_intensity": null, "raman_active": true, "kinetic_energy": "O 78%, P 16%", "motion": "turns H₂P₂O₇ groups"}, {"frequency_cm-1": 117, "symmetry": "Au", "relative_intensity": 0, "raman_active": false, "kinetic_energy": "O 81%"}, {"frequency_cm-1": 121, "symmetry": "Ag", "relative_intensity": null, "raman_active": true, "kinetic_energy": "O 67%, P 28%", "motion": "shifts H₂P₂O₇ groups"}, {"frequency_cm-1": 130, "symmetry": "Ag", "relative_intensity": null, "raman_active": true, "kinetic_energy": "O 84%"}, {"frequency_cm-1": 139, "symmetry": "Au", "relative_intensity": 0, "raman_active": false, "kinetic_energy": "O 78%, P 20%", "motion": "turns H₂P₂O₇ groups"}, {"frequency_cm-1": 152, "symmetry": "Ag", "relative_intensity": null, "raman_active": true, "kinetic_energy": "O 75%, P 22%"}, {"frequency_cm-1": 160, "symmetry": "Au", "relative_intensity": 0, "raman_active": false, "kinetic_energy": "O 87%"}, {"frequency_cm-1": 180, "symmetry": "Ag", "relative_intensity": null, "raman_active": true, "kinetic_energy": "O 89%"}, {"frequency_cm-1": 196, "symmetry": "Ag", "relative_intensity": null, "raman_active": true, "kinetic_energy": "O 77%, P 20%"}, {"frequency_cm-1": 198, "symmetry": "Au", "relative_intensity": 0, "raman_active": false, "kinetic_energy": "O 78%"}, {"frequency_cm-1": 210, "symmetry": "Au", "relative_intensity": 0, "raman_active": false, "kinetic_energy": "O 78%"}, {"frequency_cm-1": 216, "symmetry": "Au", "relative_intensity": 3, "raman_active": false, "kinetic_energy": "O 68%, Mg 23%"}, {"frequency_cm-1": 236, "symmetry": "Ag", "relative_intensity": null, "raman_active": true, "kinetic_energy": "O 88%", "motion": "bends H₂P₂O₇ groups"}, {"frequency_cm-1": 243, "symmetry": "Ag", "relative_intensity": null, "raman_active": true, "kinetic_energy": "O 88%"}, {"frequency_cm-1": 254, "symmetry": "Au", "relative_intensity": 0, "raman_active": false, "kinetic_energy": "O 78%"}, {"frequency_cm-1": 273, "symmetry": "Au", "relative_intensity": 0, "raman_active": false, "kinetic_energy": "O 72%, Mg 18%", "motion": "bends H₂P₂O₇ groups"}, {"frequency_cm-1": 294, "symmetry": "Ag", "relative_intensity": null, "raman_active": true, "kinetic_energy": "O 94%", "motion": "bends H₂P₂O₇ groups"}, {"frequency_cm-1": 311, "symmetry": "Ag", "relative_intensity": null, "raman_active": true, "kinetic_energy": "O 92%", "motion": "bends H₂P₂O₇ groups"}, {"frequency_cm-1": 321, "symmetry": "Au", "relative_intensity": 4, "raman_active": false, "kinetic_energy": "O 59%, Mg 30%", "motion": "bends H₂P₂O₇ groups"}, {"frequency_cm-1": 325, "symmetry": "Au", "relative_intensity": 2, "raman_active": false, "kinetic_energy": "O 51%, Mg 35%"}, {"frequency_cm-1": 329, "symmetry": "Ag", "relative_intensity": null, "raman_active": true, "kinetic_energy": "O 91%"}, {"frequency_cm-1": 355, "symmetry": "Au", "relative_intensity": 0, "raman_active": false, "kinetic_energy": "O 47%, Mg 44%"}, {"frequency_cm-1": 370, "symmetry": "Au", "relative_intensity": 4, "raman_active": false, "kinetic_energy": "O 82%", "motion": "bends H₂P₂O₇ groups"}, {"frequency_cm-1": 377, "symmetry": "Ag", "relative_intensity": null, "raman_active": true, "kinetic_energy": "O 82%", "motion": "bends H₂P₂O₇ groups"}, {"frequency_cm-1": 396, "symmetry": "Au", "relative_intensity": 0, "raman_active": false, "kinetic_energy": "O 63%, Mg 32%", "motion": "stretches Mg–O"}, {"frequency_cm-1": 408, "symmetry": "Ag", "relative_intensity": null, "raman_active": true, "kinetic_energy": "O 92%", "motion": "bends H₂P₂O₇ groups"}, {"frequency_cm-1": 418, "symmetry": "Au", "relative_intensity": 1, "raman_active": false, "kinetic_energy": "O 72%, Mg 21%", "motion": "bends H₂P₂O₇ groups"}, {"frequency_cm-1": 456, "symmetry": "Ag", "relative_intensity": null, "raman_active": true, "kinetic_energy": "O 70%, P 27%", "motion": "bends H₂P₂O₇ groups"}, {"frequency_cm-1": 471, "symmetry": "Au", "relative_intensity": 4, "raman_active": false, "kinetic_energy": "O 77%", "motion": "bends H₂P₂O₇ groups"}, {"frequency_cm-1": 471, "symmetry": "Ag", "relative_intensity": null, "raman_active": true, "kinetic_energy": "O 84%", "motion": "bends H₂P₂O₇ groups"}, {"frequency_cm-1": 479, "symmetry": "Au", "relative_intensity": 5, "raman_active": false, "kinetic_energy": "O 66%, P 25%", "motion": "bends H₂P₂O₇ groups"}, {"frequency_cm-1": 502, "symmetry": "Au", "relative_intensity": 1, "raman_active": false, "kinetic_energy": "O 76%, P 21%", "motion": "bends H₂P₂O₇ groups"}, {"frequency_cm-1": 508, "symmetry": "Ag", "relative_intensity": null, "raman_active": true, "kinetic_energy": "O 81%, P 15%", "motion": "bends H₂P₂O₇ groups"}, {"frequency_cm-1": 533, "symmetry": "Ag", "relative_intensity": null, "raman_active": true, "kinetic_energy": "O 64%, P 33%", "motion": "bends H₂P₂O₇ groups"}, {"frequency_cm-1": 535, "symmetry": "Au", "relative_intensity": 5, "raman_active": false, "kinetic_energy": "O 68%, P 25%", "motion": "bends H₂P₂O₇ groups"}, {"frequency_cm-1": 551, "symmetry": "Ag", "relative_intensity": null, "raman_active": true, "kinetic_energy": "O 77%, P 21%", "motion": "bends H₂P₂O₇ groups"}, {"frequency_cm-1": 568, "symmetry": "Au", "relative_intensity": 3, "raman_active": false, "kinetic_energy": "O 68%, P 24%", "motion": "bends H₂P₂O₇ groups"}, {"frequency_cm-1": 587, "symmetry": "Ag", "relative_intensity": null, "raman_active": true, "kinetic_energy": "O 72%, P 25%", "motion": "bends H₂P₂O₇ groups"}, {"frequency_cm-1": 587, "symmetry": "Au", "relative_intensity": 0, "raman_active": false, "kinetic_energy": "O 75%, P 22%", "motion": "bends H₂P₂O₇ groups"}, {"frequency_cm-1": 657, "symmetry": "Ag", "relative_intensity": null, "raman_active": true, "kinetic_energy": "H 91%", "motion": "turns H₂O groups"}, {"frequency_cm-1": 660, "symmetry": "Au", "relative_intensity": 9, "raman_active": false, "kinetic_energy": "H 92%", "motion": "turns H₂O groups"}, {"frequency_cm-1": 691, "symmetry": "Ag", "relative_intensity": null, "raman_active": true, "kinetic_energy": "H 87%", "motion": "turns H₂O groups"}, {"frequency_cm-1": 692, "symmetry": "Au", "relative_intensity": 3, "raman_active": false, "kinetic_energy": "H 86%", "motion": "turns H₂O groups"}, {"frequency_cm-1": 726, "symmetry": "Ag", "relative_intensity": null, "raman_active": true, "kinetic_energy": "H 78%", "motion": "turns H₂O groups"}, {"frequency_cm-1": 736, "symmetry": "Au", "relative_intensity": 3, "raman_active": false, "kinetic_energy": "H 50%, O 29%, P 19%"}, {"frequency_cm-1": 749, "symmetry": "Au", "relative_intensity": 3, "raman_active": false, "kinetic_energy": "H 53%, O 28%, P 18%"}, {"frequency_cm-1": 753, "symmetry": "Ag", "relative_intensity": null, "raman_active": true, "kinetic_energy": "O 43%, H 29%, P 29%", "motion": "stretches P–O"}, {"frequency_cm-1": 892, "symmetry": "Ag", "relative_intensity": null, "raman_active": true, "kinetic_energy": "O 56%, H 26%, P 19%", "motion": "stretches P–O antisymmetrically"}, {"frequency_cm-1": 896, "symmetry": "Au", "relative_intensity": 9, "raman_active": false, "kinetic_energy": "H 65%, O 24%", "motion": "bends H₂P₂O₇ groups"}, {"frequency_cm-1": 908, "symmetry": "Au", "relative_intensity": 18, "raman_active": false, "kinetic_energy": "O 46%, H 42%"}, {"frequency_cm-1": 912, "symmetry": "Ag", "relative_intensity": null, "raman_active": true, "kinetic_energy": "H 66%, O 29%", "motion": "bends H₂P₂O₇ groups"}, {"frequency_cm-1": 937, "symmetry": "Au", "relative_intensity": 8, "raman_active": false, "kinetic_energy": "H 69%, O 25%", "motion": "bends H₂P₂O₇ groups"}, {"frequency_cm-1": 951, "symmetry": "Ag", "relative_intensity": null, "raman_active": true, "kinetic_energy": "O 73%, H 21%", "motion": "stretches P–O"}, {"frequency_cm-1": 956, "symmetry": "Ag", "relative_intensity": null, "raman_active": true, "kinetic_energy": "H 76%, O 21%", "motion": "bends H₂P₂O₇ groups"}, {"frequency_cm-1": 961, "symmetry": "Au", "relative_intensity": 7, "raman_active": false, "kinetic_energy": "O 76%, H 16%", "motion": "stretches P–O"}, {"frequency_cm-1": 981, "symmetry": "Au", "relative_intensity": 3, "raman_active": false, "kinetic_energy": "O 70%, P 28%", "motion": "stretches P–O"}, {"frequency_cm-1": 987, "symmetry": "Ag", "relative_intensity": null, "raman_active": true, "kinetic_energy": "O 66%, P 29%", "motion": "stretches P–O"}, {"frequency_cm-1": 1070, "symmetry": "Ag", "relative_intensity": null, "raman_active": true, "kinetic_energy": "O 67%, P 30%", "motion": "stretches P–O"}, {"frequency_cm-1": 1089, "symmetry": "Au", "relative_intensity": 22, "raman_active": false, "kinetic_energy": "O 64%, P 34%", "motion": "stretches P–O"}, {"frequency_cm-1": 1099, "symmetry": "Au", "relative_intensity": 4, "raman_active": false, "kinetic_energy": "O 67%, P 31%", "motion": "stretches P–O symmetrically"}, {"frequency_cm-1": 1116, "symmetry": "Ag", "relative_intensity": null, "raman_active": true, "kinetic_energy": "O 64%, P 35%", "motion": "stretches P–O"}, {"frequency_cm-1": 1177, "symmetry": "Ag", "relative_intensity": null, "raman_active": true, "kinetic_energy": "O 54%, P 43%", "motion": "stretches P–O antisymmetrically"}, {"frequency_cm-1": 1179, "symmetry": "Au", "relative_intensity": 16, "raman_active": false, "kinetic_energy": "O 55%, P 42%", "motion": "stretches P–O antisymmetrically"}, {"frequency_cm-1": 1195, "symmetry": "Au", "relative_intensity": 16, "raman_active": false, "kinetic_energy": "O 54%, P 41%", "motion": "stretches P–O antisymmetrically"}, {"frequency_cm-1": 1214, "symmetry": "Ag", "relative_intensity": null, "raman_active": true, "kinetic_energy": "O 52%, P 39%", "motion": "stretches P–O antisymmetrically"}, {"frequency_cm-1": 1267, "symmetry": "Ag", "relative_intensity": null, "raman_active": true, "kinetic_energy": "H 86%", "motion": "bends H₂P₂O₇ groups"}, {"frequency_cm-1": 1268, "symmetry": "Au", "relative_intensity": 5, "raman_active": false, "kinetic_energy": "H 90%", "motion": "bends H₂P₂O₇ groups"}, {"frequency_cm-1": 1340, "symmetry": "Ag", "relative_intensity": null, "raman_active": true, "kinetic_energy": "H 91%", "motion": "bends H₂P₂O₇ groups"}, {"frequency_cm-1": 1342, "symmetry": "Au", "relative_intensity": 6, "raman_active": false, "kinetic_energy": "H 90%", "motion": "bends H₂P₂O₇ groups"}, {"frequency_cm-1": 1670, "symmetry": "Au", "relative_intensity": 2, "raman_active": false, "kinetic_energy": "H 93%", "motion": "bends H₂O groups"}, {"frequency_cm-1": 1672, "symmetry": "Ag", "relative_intensity": null, "raman_active": true, "kinetic_energy": "H 93%", "motion": "bends H₂O groups"}, {"frequency_cm-1": 2603, "symmetry": "Ag", "relative_intensity": null, "raman_active": true, "kinetic_energy": "H 92%", "motion": "stretches O–H"}, {"frequency_cm-1": 2662, "symmetry": "Au", "relative_intensity": 75, "raman_active": false, "kinetic_energy": "H 92%", "motion": "stretches O–H"}, {"frequency_cm-1": 2667, "symmetry": "Au", "relative_intensity": 100, "raman_active": false, "kinetic_energy": "H 92%", "motion": "stretches O–H"}, {"frequency_cm-1": 2698, "symmetry": "Ag", "relative_intensity": null, "raman_active": true, "kinetic_energy": "H 92%", "motion": "stretches O–H"}, {"frequency_cm-1": 3458, "symmetry": "Ag", "relative_intensity": null, "raman_active": true, "kinetic_energy": "H 95%", "motion": "stretches O–H"}, {"frequency_cm-1": 3458, "symmetry": "Au", "relative_intensity": 22, "raman_active": false, "kinetic_energy": "H 95%", "motion": "stretches O–H"}, {"frequency_cm-1": 3527, "symmetry": "Ag", "relative_intensity": null, "raman_active": true, "kinetic_energy": "H 93%", "motion": "stretches O–H"}, {"frequency_cm-1": 3529, "symmetry": "Au", "relative_intensity": 35, "raman_active": false, "kinetic_energy": "H 93%", "motion": "stretches O–H"}]}, "ground_state": {"method": "r²SCAN", "program": "dft", "energy_above_hull_meV_per_atom": 0, "magnetic_order": "none"}, "notes_on_the_results": {"notes": ["The Born charges, as means over directions and each element's atoms, are 1.34 for Cs, 2.15 for Mg, 0.73 for H, 3.29 for P and −1.49 for O. A line's dipole needn't follow from the mean Born charges, since their principal values run from 0.28 to 2.11 for H and from −3.01 to −0.82 for O.", "A proton lies in a short hydrogen bond, which harmonic vibrations describe poorly."]}, "run_times": {"this_property": ["r²SCAN DFPT Γ-point phonons, permittivity and Born charges with their ground state (31 atoms, 36 k-points, further k-points of its own for the field's response): 2.5 min on 16 vCPUs (Intel Xeon)."]}}